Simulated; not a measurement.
{"title": "H* + H* → H₂(g), at facing atoms of two dimer rows (Ge–H and Ge–H) on Ge(001)-2×1", "sort": "recombinative desorption", "process": "epitaxy on Ge from the vapour, or its doping, pretreatment or contamination", "equation": "H* + H* → H₂(g)", "surface": "Ge(001)-2×1: rows of dimers, eight to a cell. It is clean but for the reacting site. The site is facing atoms of two dimer rows (Ge and Ge), which each bear H. In the equation, * marks a group on the surface.", "series": [{"series": "recombinative desorption, as the crystal changes (reaction: H* + H* → H₂(g); face: (001)-2×1; cover of the other sites: none; site: facing atoms of two dimer rows)", "what_changes": "the crystal", "here": "Ge, at facing atoms of two dimer rows (Ge–H and Ge–H)"}, {"series": "recombinative desorption, as the site changes (reaction: H* + H* → H₂(g); crystal: Ge; face: (001)-2×1; cover of the other sites: none)", "what_changes": "the site", "here": "at facing atoms of two dimer rows (Ge–H and Ge–H)"}, {"series": "recombinative desorption, as the reaction changes (crystal: Ge; face: (001)-2×1; cover of the other sites: none; site: facing atoms of two dimer rows)", "what_changes": "the reaction", "here": "H* + H* → H₂(g), at facing atoms of two dimer rows (Ge–H and Ge–H)"}, {"series": "recombinative desorption, as the cover of the other sites changes (reaction: H* + H* → H₂(g); crystal: Ge; face: (001)-2×1; at facing atoms of two dimer rows (Ge–H and Ge–H))", "what_changes": "the cover of the other sites", "here": "none"}, {"series": "recombinative desorption, as the site's atoms change (reaction: H* + H* → H₂(g); crystal: Ge; face: (001)-2×1; cover of the other sites: none; site: facing atoms of two dimer rows)", "what_changes": "the site's atoms", "here": "at facing atoms of two dimer rows (Ge–H and Ge–H)"}], "method": {"slab": "The slab has 7 atomic layers, and was built at the bulk's r²SCAN+rVV10 lattice constants. Its lowest two layers are held, as is the underside's ending of H. The top's reconstruction and cover were chosen, and weren't tested against others. For this record DFT relaxed all but the 64 held atoms of the slab's 146 (Ge₁₁₂H₃₄), in a periodic cell of 16.00 by 16.00 Å at 90° (2.56 nm²) that is 22.5 Å high.", "dft": "Plane-wave PAW DFT in our DFT code, with a cutoff of 510 eV (around which the plane waves fade out), the single k-point (0.25, 0.25), Gaussian smearing of 0.02 eV and a dipole correction. Each gas is one molecule in a box, at the same cutoff. Structures were converged on r²SCAN+rVV10's own forces, to 0.03 eV/Å unless a doubt says otherwise, by our optimiser, in which a learned potential only chooses the next point. Each energy is then a single point with a search for lower electronic states, magnetic ones included. The values in HSE06-D3(BJ), rev-vdW-DF2 and RPBE are such single points on r²SCAN+rVV10's structures, and not those methods' own minima or saddles. RPBE has no dispersion term, so can put a state that dispersion binds, as it does a large adsorbed molecule, far too high.", "search": "Paths were searched with the potential PET-MAD (PET-MAD-S 1.6, learned from r²SCAN without spin), with D3(BJ) added. From 1 choice of reacting atoms it relaxed 95 poses with the bonds half made, tried to climb from 1 of them to saddles, and drove the bonds from 10 other starts, and found 11 paths, repeats included. 2 of the lowest paths were then tried in DFT. The record gives one that runs downhill from the gas if there is one, and otherwise the lowest, preferring those without side reactions. Each saddle has a negative curvature in DFT, and was followed down on both sides. A lower path, or another reaction altogether, may exist.", "zero_point_terms": "They are harmonic, from the vibrations of 10 atoms at and around the reacting bonds, with all the others held. Each is for r²SCAN+rVV10's own states, and needn't suit a method whose value is between others."}, "known_errors": ["This sort of step missed our check against measurements. Against 6 measured barriers to the desorption of H₂ from Si, Ge and diamond, and of HCl and HBr from Ge, with zero-point terms added and the lowest of our mechanisms for each, r²SCAN+rVV10 was off by 0.33 eV on average (15% of their mean size), and too high in 4. On the same structures the error was 0.34 eV (15%) in HSE06-D3(BJ), 0.43 eV (19%) in rev-vdW-DF2, 0.49 eV (21%) in RPBE. Of 8 differences over 0.3 eV between those cases, r²SCAN+rVV10 had the right sign in 8, and was off by 0.63 eV (39%) on average. Most of the references rest on desorption peaks with an assumed prefactor, and are uncertain by about 15%. The largest misses, on diamond, are each for one mechanism. ", "In 94 random steps of this kind, a second search with two to four times the tries found a path more than 0.1 eV lower, or one with no barrier, in 6, where barriers averaged 1.0 eV. Six slower ones hadn't ended, and neither search can find a mechanism that wasn't among its routes.", "On our structures, mostly of non-metals, VASP's single points repeated 133 of r²SCAN+rVV10's barriers to 0.008 eV on average (1% of their mean size), and 159 reaction energies to 0.012 eV (1%). A finer k-mesh moved such values by under 0.01 eV on average (under 1%), and by 0.17 eV at most.", "Energies are electronic ones, extrapolated to no smearing, with no zero-point, thermal or entropy terms and no spin–orbit coupling. They hold for this slab and coverage, and the slab's size wasn't varied for this case."], "reacting_bonds": {"site_and_mechanism": "the two groups join and leave", "bonds_to_form": ["H145–H146"], "bonds_to_break": ["Ge11–H145", "Ge10–H146"]}, "outcome": "One saddle was found on the path.", "values": [{"quantity": "barrier", "definition": "The energy of the saddle less that of the surface before the step.", "eV": {"r²SCAN+rVV10": 1.86, "HSE06-D3(BJ)": 1.9, "rev-vdW-DF2": 1.49, "RPBE": 1.56}, "agreement": "The slab's 3 methods with dispersion span 0.41 eV, or 22% of r²SCAN+rVV10's value.", "zero_point_term_to_add_eV": {"r²SCAN+rVV10": -0.14}}, {"quantity": "reverse barrier", "definition": "The energy of the saddle less that of the path's end.", "eV": {"r²SCAN+rVV10": 1.08, "HSE06-D3(BJ)": 1.23, "rev-vdW-DF2": 1.06, "RPBE": 1.22}, "agreement": "The slab's 3 methods with dispersion span 0.17 eV, or 16% of r²SCAN+rVV10's value.", "zero_point_term_to_add_eV": {"r²SCAN+rVV10": -0.05}}, {"quantity": "reaction energy", "definition": "The energy of the products apart less that of the surface before the step. It's negative where the step releases energy. The surface after is the lowest of 3 relaxed forms.", "eV": {"r²SCAN+rVV10": 0.84, "HSE06-D3(BJ)": 0.77, "rev-vdW-DF2": 0.48, "RPBE": 0.32}, "agreement": "The slab's 3 methods with dispersion agree on the sign, and span 0.36 eV, or 43% of r²SCAN+rVV10's value. RPBE, without dispersion, has the same sign as r²SCAN+rVV10.", "zero_point_term_to_add_eV": {"r²SCAN+rVV10": -0.13}}, {"quantity": "reaction energy before anything leaves", "definition": "The energy of the path's end less that of the surface before the step.", "eV": {"r²SCAN+rVV10": 0.78, "HSE06-D3(BJ)": 0.67, "rev-vdW-DF2": 0.42, "RPBE": 0.34}, "agreement": "The slab's 3 methods with dispersion agree on the sign, and span 0.36 eV, or 46% of r²SCAN+rVV10's value. RPBE, without dispersion, has the same sign as r²SCAN+rVV10.", "zero_point_term_to_add_eV": {"r²SCAN+rVV10": -0.09}}, {"quantity": "desorption energy of what leaves", "definition": "The energy of the products apart less that of the path's end. It includes the surface's relaxation afterwards, and no barrier to it was searched for.", "eV": {"r²SCAN+rVV10": 0.06, "HSE06-D3(BJ)": 0.09, "rev-vdW-DF2": 0.06, "RPBE": -0.02}, "agreement": "The slab's 3 methods with dispersion agree on the sign, and span 0.03 eV.", "zero_point_term_to_add_eV": {"r²SCAN+rVV10": -0.04}}], "rate_constants": {"about": "log₁₀ of rates in s⁻¹ over one saddle at one site, by harmonic transition-state theory. Each takes its method's energies, and r²SCAN+rVV10's quantum vibrations of the atoms that the zero-point terms cover, with those under 50 cm⁻¹ raised to that. The spread is that of the methods with dispersion. It isn't the whole error, since tunnelling, other paths, anharmonic motion and the other atoms' entropy are left out. None is given where a barrier is too low for the theory, or from a molecule that the method binds by under 3kT. They haven't been checked against measurements, and aren't rates of growth or etching.", "tables": [{"of": "From the surface before the step over the saddle.", "rates": [{"celsius": 300, "log10_per_second": {"r²SCAN+rVV10": -1.9, "HSE06-D3(BJ)": -2.2, "rev-vdW-DF2": 1.4, "RPBE": 0.8}, "spread_in_decades": 3.6}, {"celsius": 400, "log10_per_second": {"r²SCAN+rVV10": 0.4, "HSE06-D3(BJ)": 0.1, "rev-vdW-DF2": 3.3, "RPBE": 2.7}, "spread_in_decades": 3.2}, {"celsius": 500, "log10_per_second": {"r²SCAN+rVV10": 2.2, "HSE06-D3(BJ)": 1.9, "rev-vdW-DF2": 4.6, "RPBE": 4.1}, "spread_in_decades": 2.7}]}]}, "notes": ["HSE06-D3(BJ)'s values are less sure, since the program warned of the saddle (dispersion reference change)."], "states": {"about": "All of these are r²SCAN+rVV10's, unless a key names another method. An atom's number is its place in the cell, and a bonded neighbour is any atom within about 1.3 times the sum of the covalent radii, which at a saddle can be a mere contact. Energies count from the surface before the step, with any arriving gas far away. An imaginary wavenumber is from DFT's curvature along a direction that the optimiser's model gave, so its size is a lower limit. Stiff vibrations are the harmonic ones above 1300 cm⁻¹, of the atoms around the reacting bonds alone. Bader's charges are left out where their basins were doubtful, and on a slab with covalent bonds between like atoms, where their signs can mislead. Löwdin's are on another scale, and are too positive by the electrons that their orbitals miss, as their mean shows. A slab's gap and edges are those of the whole thin slab at its k-points, surface states and underside included, so they aren't the material's own. Those points omit Γ, so they can overstate even the slab's gap, and serve only to compare states. Where a molecule has no bound empty level, its LUMO is a state of its box. The dipole is the whole cell's, and is positive where its positive end is on top.", "in_order": [{"state": "the surface before the step", "is": "a minimum", "energy_eV": 0.0, "lengths_Å": {"H145–H146": 4.51, "Ge11–H145": 1.54, "Ge10–H146": 1.55}, "stiff_vibrations_per_cm": [2016, 2064], "bonded_neighbours_Å": {"Ge10": "H146 1.55, Ge26 2.46, Ge22 2.46, Ge9 2.59", "Ge11": "H145 1.54, Ge23 2.45, Ge27 2.45, Ge12 2.50", "H145": "Ge11 1.54", "H146": "Ge10 1.55"}, "loewdin_charges_e": {"Ge10": 0.06, "Ge11": 0.12, "H145": -0.01, "H146": -0.03, "mean of all atoms": 0.03}, "gap_eV": {"r²SCAN+rVV10": 0.49, "HSE06-D3(BJ)": 0.8}, "band_edges_from_the_vacuum_eV": {"r²SCAN+rVV10": {"highest_filled": -5.06, "lowest_empty": -4.57}, "HSE06-D3(BJ)": {"highest_filled": -5.14, "lowest_empty": -4.34}}, "dipole_e_Å": -0.11}, {"state": "the path's start", "is": "a minimum", "energy_eV": 0.0, "lengths_Å": {"H145–H146": 4.5, "Ge11–H145": 1.54, "Ge10–H146": 1.55}}, {"state": "the saddle", "is": "a saddle", "energy_eV": 1.86, "lengths_Å": {"H145–H146": 1.16, "Ge11–H145": 1.83, "Ge10–H146": 1.83}, "angles_deg": {"Ge11–H145–H146": 154, "Ge10–H146–H145": 157}, "imaginary_wavenumber_per_cm": 1320, "bonded_neighbours_Å": {"Ge10": "H146 1.83, Ge22 2.44, Ge26 2.44, Ge9 2.82", "Ge11": "H145 1.83, Ge23 2.45, Ge27 2.45, Ge12 2.74", "H145": "Ge11 1.83", "H146": "Ge10 1.83"}, "loewdin_charges_e": {"Ge10": 0.06, "Ge11": 0.04, "H145": 0.03, "H146": -0.03, "mean of all atoms": 0.03}, "gap_eV": {"r²SCAN+rVV10": 0.59, "HSE06-D3(BJ)": 0.91}, "dipole_e_Å": -0.07}, {"state": "the path's end", "is": "a minimum", "energy_eV": 0.78, "lengths_Å": {"H145–H146": 0.74, "Ge11–H145": 4.3, "Ge10–H146": 3.15}, "stiff_vibrations_per_cm": [4370], "bonded_neighbours_Å": {"Ge10": "Ge22 2.44, Ge26 2.44, Ge9 2.53", "Ge11": "Ge23 2.53, Ge27 2.53, Ge12 2.53", "H145": "H146 0.74", "H146": "H145 0.74"}, "loewdin_charges_e": {"Ge10": 0.21, "Ge11": -0.09, "H145": 0.04, "H146": 0.05, "mean of all atoms": 0.03}, "gap_eV": {"r²SCAN+rVV10": 0.73, "HSE06-D3(BJ)": 1.08}, "dipole_e_Å": -0.08}, {"state": "the surface after the step", "is": "a minimum", "bonded_neighbours_Å": {"Ge10": "Ge22 2.44, Ge26 2.44, Ge9 2.53", "Ge11": "Ge23 2.53, Ge27 2.53, Ge12 2.53"}, "loewdin_charges_e": {"Ge10": 0.2, "Ge11": -0.09, "mean of all atoms": 0.03}, "gap_eV": {"r²SCAN+rVV10": 0.72, "HSE06-D3(BJ)": 1.07}, "band_edges_from_the_vacuum_eV": {"r²SCAN+rVV10": {"highest_filled": -5.14, "lowest_empty": -4.41}, "HSE06-D3(BJ)": {"highest_filled": -5.23, "lowest_empty": -4.15}}, "dipole_e_Å": -0.1}, {"state": "the leaving gas", "is": "a molecule of H₂", "lengths_Å": {"H145–H146": 0.74}, "stiff_vibrations_per_cm": [4431], "bonded_neighbours_Å": {"H145": "H146 0.74", "H146": "H145 0.74"}, "loewdin_charges_e": {"H145": 0.04, "H146": 0.04, "mean of all atoms": 0.04}, "homo_lumo_gap_eV": {"r²SCAN+rVV10": 10.91, "HSE06-D3(BJ)": 11.49}}]}, "structures": {"about": "Positions in Å of the reacting groups and the atoms that hold them, with the vacuum along +z. The slab is periodic in its plane, so two bonded atoms may be printed a cell apart. The minima and saddles are r²SCAN+rVV10's.", "the path's start": "Ge9 0.65 8.00 15.81; Ge10 3.20 8.00 15.36; Ge11 8.77 8.00 15.27; Ge12 11.24 8.00 14.91; Ge22 3.85 5.95 14.16; Ge23 8.04 6.00 14.05; Ge26 3.85 10.05 14.16; Ge27 8.04 10.00 14.05; H145 8.41 8.00 16.76; H146 3.90 8.00 16.74", "the saddle": "Ge9 0.94 8.00 15.91; Ge10 3.69 8.00 15.29; Ge11 8.18 8.00 15.40; Ge12 10.91 8.00 15.11; Ge22 3.95 5.91 14.06; Ge23 8.00 6.01 13.97; Ge26 3.94 10.10 14.06; Ge27 8.00 9.99 13.97; H145 6.50 8.00 16.13; H146 5.34 8.00 16.07", "the path's end": "Ge9 0.62 8.00 15.75; Ge10 3.02 8.00 14.91; Ge11 8.62 8.00 15.74; Ge12 11.02 8.00 14.91; Ge22 3.91 5.87 14.12; Ge23 8.09 6.13 14.13; Ge26 3.91 10.13 14.12; Ge27 8.09 9.87 14.13; H145 4.68 8.00 17.46; H146 4.31 7.41 17.73"}, "run_times": ["relaxations with the learned potential PET-MAD and D3(BJ) (146 atoms): 64 s on 8 vCPUs (AMD EPYC).", "r²SCAN+rVV10 relaxation in our DFT code, with the learned potential PET-MAD choosing the steps, 9 runs (144 to 148 atoms): 88 to 777 s each on 16 vCPUs (AMD EPYC, Intel Xeon).", "r²SCAN+rVV10 single point in our DFT code, with a search for lower electronic states, 12 runs (144 to 146 atoms): 169 to 1,285 s each on 16 vCPUs (AMD EPYC, Intel Xeon).", "search for the step's paths with the learned potential PET-MAD and D3(BJ) (146 atoms): 670 s on 16 vCPUs (Intel Xeon).", "r²SCAN+rVV10 search for saddles and their ends in our DFT code, with the learned potential PET-MAD choosing the steps (146 atoms): 2,595 s on 16 vCPUs (AMD EPYC).", "r²SCAN+rVV10 relaxation of a molecule in our DFT code, with the learned potential PET-MAD choosing the steps (2 atoms): 17 s on 8 vCPUs (Intel Xeon).", "r²SCAN+rVV10 single point of a molecule in our DFT code, with a search for lower electronic states (2 atoms): 30 s on 8 vCPUs (Intel Xeon).", "rev-vdW-DF2 single point of a molecule in our DFT code, with a search for lower electronic states (2 atoms): 11 s on 8 vCPUs (AMD EPYC 9755).", "RPBE single point of a molecule in our DFT code, with a search for lower electronic states (2 atoms): 13 s on 8 vCPUs (Intel Xeon).", "HSE06-D3(BJ) single point of a molecule in our DFT code, with a search for lower electronic states (2 atoms): 21 s on 8 vCPUs (Intel Xeon).", "rev-vdW-DF2 single point in our DFT code, with a search for lower electronic states (146 atoms): 303 s on 16 vCPUs (Intel Xeon).", "RPBE single point in our DFT code, with a search for lower electronic states (146 atoms): 155 s on 16 vCPUs (AMD EPYC).", "HSE06-D3(BJ) single point in our DFT code, with a search for lower electronic states (146 atoms): 33 s on one H100.", "rev-vdW-DF2 single points on 3 structures in our DFT code, with a search for lower electronic states (146 atoms): 428 s on 16 vCPUs (AMD EPYC).", "RPBE single points on 3 structures in our DFT code, with a search for lower electronic states (146 atoms): 409 s on 16 vCPUs (AMD EPYC).", "HSE06-D3(BJ) single points on 3 structures in our DFT code, with a search for lower electronic states (146 atoms): 100 s on one H100.", "r²SCAN+rVV10 force constants by finite differences in our DFT code, 4 runs (144 to 146 atoms): 1,531 to 5,346 s each on 16 vCPUs (Intel Xeon).", "r²SCAN+rVV10 force constants by finite differences in our DFT code (2 atoms): 47 s on 8 vCPUs (Intel Xeon)."]}